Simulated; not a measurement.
{"material": "amorphous Ti₀.₈La₀.₂O₁.₃₈N₀.₃₅ on 4H-SiC", "family": "amorphous insulators on GaN and silicon carbide", "design": {"channel": "4H-SiC", "host": "Ti", "guest": "La", "share": 0.2, "nitrogen": 0.2}, "what": "one periodic stack of amorphous Ti₀.₈La₀.₂O₁.₃₈N₀.₃₅ and 4H-SiC(0001), with two interfaces", "formula": "La7Ti29C120H24N15O58Si120", "method": "Quenched from the melt with the learned potential PET-MAD, and partly relaxed in r²SCAN with the channel's inner planes held. The barriers use this stack's line-up, HSE06 edges for the channel, and dielectric-dependent PBE0 edges for the vibrating glass. The channel is two mirrored halves, whose backs are capped with hydrogen and face each other across a gap.", "check_against_measurements": {"summary": "Barriers for holes were compared with 18 photoemission values from three groups, mostly of simple oxides on GaN. A change of insulator within one group's values was 0.63 eV off, against 1.03 eV for predicting no change, but among the metal oxides alone it was hardly better than predicting no change. Barriers for electrons failed the same check (1.6 eV off, no better than no change), and oxynitrides, the interface's own dipole and the other properties are unchecked.", "properties": {"barrier for holes": {"bar": "missed, with an error in a change of 0.63 eV, where 0.5 was allowed and predicting no change gives 1.03", "least_change_taken_as_resolved": "0.65 eV"}}, "failed": {"barrier for electrons": "an error in a change of 1.63 eV, against a bar of 0.50 and 1.60 for predicting no change"}}, "known_limit": "Against 12 measured cases on GaN and SiC, ten of this method's conduction edges were within about 0.8 eV, as often high as low. MgO's was about 3 eV too low, and that of an oxide of Al and Ti 1.5 eV too high. So a change in the barrier for electrons between insulators was no better than predicting none.", "caveats": ["By our own rule, a cell is partly crystallised if its cations' strongest Bragg peak is over half a perfect crystal's. Glassy ones have 0.15 to 0.4 of it, and some lie between.", "The hybrid's gaps of these glasses can miss those of real films by about 2 eV either way. Silica's is 9.9 eV against a measured 8.9 (Afanas'ev and Stesmans, 2000), and MgO's barriers on GaN are 2.3 eV for holes and 0.1 for electrons, against a measured 1.2 and 2.8 (Supardan and colleagues, 2019)."], "quench_ps": 13.8, "partly_crystallised": false, "strongest_bragg_peak_of_the_cations": 0.226, "barriers_ev": {"electrons": -0.63, "holes": 1.052}, "r2scan_gap_at_one_k_point_ev": 1.806, "largest_force_left_ev_angstrom": 0.624, "structure_from_learned_potential": {"lattice_angstrom": [[9.228, 5.328, 0.0], [-9.228, 5.328, 0.0], [0.0, 0.0, 43.447]], "sites_fractional": [["Si", 0.9949, 0.501, 0.63], ["Si", 0.1631, 0.8316, 0.6313], ["Si", 0.9997, 0.0077, 0.6312], ["Si", 0.1631, 0.3358, 0.6304], ["Si", 0.3269, 0.6659, 0.6306], ["Si", 0.3283, 0.1658, 0.6317], ["Si", 0.4949, 0.5025, 0.6305], ["Si", 0.6646, 0.8386, 0.6318], ["Si", 0.4985, 0.0033, 0.6298], ["Si", 0.6676, 0.3385, 0.6313], ["Si", 0.825, 0.6692, 0.6329], ["Si", 0.8311, 0.1714, 0.6308], ["C", 0.1629, 0.6669, 0.6158], ["C", 0.3297, 0.0002, 0.6168], ["C", 0.1657, 0.1705, 0.6162], ["C", 0.3287, 0.501, 0.6159], ["C", 0.4962, 0.8336, 0.617], ["C", 0.4973, 0.334, 0.6178], ["C", 0.6619, 0.6702, 0.6166], ["C", 0.8312, 0.0037, 0.6166], ["C", 0.6655, 0.1707, 0.6162], ["C", 0.8305, 0.5054, 0.6164], ["C", 0.9967, 0.8361, 0.6181], ["C", 0.9972, 0.3349, 0.6161], ["Si", 0.1661, 0.6667, 0.5727], ["Si", 0.3325, 1.0, 0.5731], ["Si", 0.1666, 0.1673, 0.5728], ["Si", 0.3324, 0.5001, 0.5727], ["Si", 0.4994, 0.8329, 0.5731], ["Si", 0.4996, 0.3332, 0.5735], ["Si", 0.6662, 0.6676, 0.5732], ["Si", 0.8329, 0.0005, 0.573], ["Si", 0.6668, 0.1677, 0.5728], ["Si", 0.8327, 0.5014, 0.5731], ["Si", 0.9991, 0.8335, 0.5737], ["Si", 0.9995, 0.3333, 0.5727], ["C", 0.1667, 0.5, 0.5584], ["C", 0.3333, 0.8333, 0.5584], ["C", 0.1667, 1.0, 0.5584], ["C", 0.3333, 0.3333, 0.5584], ["C", 0.5, 0.6667, 0.5584], ["C", 0.5, 0.1667, 0.5584], ["C", 0.6667, 0.5, 0.5584], ["C", 0.8333, 0.8333, 0.5584], ["C", 0.6667, 1.0, 0.5584], ["C", 0.8333, 0.3333, 0.5584], ["C", 0.0, 0.6667, 0.5584], ["C", 0.0, 0.1667, 0.5584], ["Si", 0.1667, 0.5, 0.5148], ["Si", 0.3333, 0.8333, 0.5148], ["Si", 0.1667, 1.0, 0.5148], ["Si", 0.3333, 0.3333, 0.5148], ["Si", 0.5, 0.6667, 0.5148], ["Si", 0.5, 0.1667, 0.5148], ["Si", 0.6667, 0.5, 0.5148], ["Si", 0.8333, 0.8333, 0.5148], ["Si", 0.6667, 1.0, 0.5148], ["Si", 0.8333, 0.3333, 0.5148], ["Si", 0.0, 0.6667, 0.5148], ["Si", 0.0, 0.1667, 0.5148], ["C", 0.1667, 0.6667, 0.5003], ["C", 0.3333, 0.0, 0.5003], ["C", 0.1667, 0.1667, 0.5003], ["C", 0.3333, 0.5, 0.5003], ["C", 0.5, 0.8333, 0.5003], ["C", 0.5, 0.3333, 0.5003], ["C", 0.6667, 0.6667, 0.5003], ["C", 0.8333, 0.0, 0.5003], ["C", 0.6667, 0.1667, 0.5003], ["C", 0.8333, 0.5, 0.5003], ["C", 0.0, 0.8333, 0.5003], ["C", 0.0, 0.3333, 0.5003], ["Si", 0.1667, 0.6667, 0.4569], ["Si", 0.3333, 0.0, 0.4569], ["Si", 0.1667, 0.1667, 0.4569], ["Si", 0.3333, 0.5, 0.4569], ["Si", 0.5, 0.8333, 0.4569], ["Si", 0.5, 0.3333, 0.4569], ["Si", 0.6667, 0.6667, 0.4569], ["Si", 0.8333, 0.0, 0.4569], ["Si", 0.6667, 0.1667, 0.4569], ["Si", 0.8333, 0.5, 0.4569], ["Si", 0.0, 0.8333, 0.4569], ["Si", 0.0, 0.3333, 0.4569], ["C", 1.0, 0.5, 0.4425], ["C", 0.1667, 0.8333, 0.4425], ["C", 0.0, 0.0, 0.4425], ["C", 0.1667, 0.3333, 0.4425], ["C", 0.3333, 0.6667, 0.4425], ["C", 0.3333, 0.1667, 0.4425], ["C", 0.5, 0.5, 0.4425], ["C", 0.6667, 0.8333, 0.4425], ["C", 0.5, 1.0, 0.4425], ["C", 0.6667, 0.3333, 0.4425], ["C", 0.8333, 0.6667, 0.4425], ["C", 0.8333, 0.1667, 0.4425], ["Si", 1.0, 0.5, 0.3989], ["Si", 0.1667, 0.8333, 0.3989], ["Si", 0.0, 0.0, 0.3989], ["Si", 0.1667, 0.3333, 0.3989], ["Si", 0.3333, 0.6667, 0.3989], ["Si", 0.3333, 0.1667, 0.3989], ["Si", 0.5, 0.5, 0.3989], ["Si", 0.6667, 0.8333, 0.3989], ["Si", 0.5, 1.0, 0.3989], ["Si", 0.6667, 0.3333, 0.3989], ["Si", 0.8333, 0.6667, 0.3989], ["Si", 0.8333, 0.1667, 0.3989], ["C", 0.1667, 0.6667, 0.3844], ["C", 0.3333, 0.0, 0.3844], ["C", 0.1667, 0.1667, 0.3844], ["C", 0.3333, 0.5, 0.3844], ["C", 0.5, 0.8333, 0.3844], ["C", 0.5, 0.3333, 0.3844], ["C", 0.6667, 0.6667, 0.3844], ["C", 0.8333, 0.0, 0.3844], ["C", 0.6667, 0.1667, 0.3844], ["C", 0.8333, 0.5, 0.3844], ["C", 0.0, 0.8333, 0.3844], ["C", 0.0, 0.3333, 0.3844], ["H", 0.1667, 0.6667, 0.3598], ["H", 0.3333, 0.0, 0.3598], ["H", 0.1667, 0.1667, 0.3598], ["H", 0.3333, 0.5, 0.3598], ["H", 0.5, 0.8333, 0.3598], ["H", 0.5, 0.3333, 0.3598], ["H", 0.6667, 0.6667, 0.3598], ["H", 0.8333, 0.0, 0.3598], ["H", 0.6667, 0.1667, 0.3598], ["H", 0.8333, 0.5, 0.3598], ["H", 0.0, 0.8333, 0.3598], ["H", 0.0, 0.3333, 0.3598], ["Si", 0.9972, 0.4949, 0.9988], ["Si", 0.1697, 0.8326, 0.999], ["Si", 0.9988, 0.9954, 0.0002], ["Si", 0.1632, 0.3269, 0.0026], ["Si", 0.3347, 0.6681, 0.0008], ["Si", 0.3307, 0.1618, 0.0016], ["Si", 0.5007, 0.4967, 0.9995], ["Si", 0.6665, 0.835, 0.9985], ["Si", 0.5017, 0.0006, 0.0003], ["Si", 0.6668, 0.3323, 0.9985], ["Si", 0.8353, 0.6641, 0.9999], ["Si", 0.8297, 0.1641, 0.998], ["C", 0.165, 0.6635, 0.0136], ["C", 0.3337, 0.9977, 0.0148], ["C", 0.1652, 0.162, 0.0157], ["C", 0.3335, 0.4987, 0.0135], ["C", 0.5007, 0.8332, 0.0147], ["C", 0.4996, 0.3308, 0.014], ["C", 0.6659, 0.666, 0.0133], ["C", 0.8329, 0.9995, 0.0135], ["C", 0.6669, 0.1669, 0.014], ["C", 0.8325, 0.4965, 0.0142], ["C", 0.0024, 0.8312, 0.014], ["C", 0.9967, 0.3294, 0.0142], ["Si", 0.1659, 0.6661, 0.0576], ["Si", 0.3333, 0.9994, 0.0581], ["Si", 0.1661, 0.1654, 0.0586], ["Si", 0.3339, 0.5003, 0.0579], ["Si", 0.5004, 0.8335, 0.058], ["Si", 0.5006, 0.3332, 0.0578], ["Si", 0.6664, 0.6667, 0.0574], ["Si", 0.8331, 0.0001, 0.0574], ["Si", 0.667, 0.167, 0.0576], ["Si", 0.8331, 0.4991, 0.0576], ["Si", 0.0007, 0.833, 0.0577], ["Si", 0.9985, 0.3323, 0.0578], ["C", 0.1667, 0.5, 0.0723], ["C", 0.3333, 0.8333, 0.0723], ["C", 0.1667, 1.0, 0.0723], ["C", 0.3333, 0.3333, 0.0723], ["C", 0.5, 0.6667, 0.0723], ["C", 0.5, 0.1667, 0.0723], ["C", 0.6667, 0.5, 0.0723], ["C", 0.8333, 0.8333, 0.0723], ["C", 0.6667, 1.0, 0.0723], ["C", 0.8333, 0.3333, 0.0723], ["C", 0.0, 0.6667, 0.0723], ["C", 0.0, 0.1667, 0.0723], ["Si", 0.1667, 0.5, 0.1159], ["Si", 0.3333, 0.8333, 0.1159], ["Si", 0.1667, 1.0, 0.1159], ["Si", 0.3333, 0.3333, 0.1159], ["Si", 0.5, 0.6667, 0.1159], ["Si", 0.5, 0.1667, 0.1159], ["Si", 0.6667, 0.5, 0.1159], ["Si", 0.8333, 0.8333, 0.1159], ["Si", 0.6667, 1.0, 0.1159], ["Si", 0.8333, 0.3333, 0.1159], ["Si", 0.0, 0.6667, 0.1159], ["Si", 0.0, 0.1667, 0.1159], ["C", 0.1667, 0.6667, 0.1304], ["C", 0.3333, 0.0, 0.1304], ["C", 0.1667, 0.1667, 0.1304], ["C", 0.3333, 0.5, 0.1304], ["C", 0.5, 0.8333, 0.1304], ["C", 0.5, 0.3333, 0.1304], ["C", 0.6667, 0.6667, 0.1304], ["C", 0.8333, 0.0, 0.1304], ["C", 0.6667, 0.1667, 0.1304], ["C", 0.8333, 0.5, 0.1304], ["C", 0.0, 0.8333, 0.1304], ["C", 0.0, 0.3333, 0.1304], ["Si", 0.1667, 0.6667, 0.1739], ["Si", 0.3333, 0.0, 0.1739], ["Si", 0.1667, 0.1667, 0.1739], ["Si", 0.3333, 0.5, 0.1739], ["Si", 0.5, 0.8333, 0.1739], ["Si", 0.5, 0.3333, 0.1739], ["Si", 0.6667, 0.6667, 0.1739], ["Si", 0.8333, 0.0, 0.1739], ["Si", 0.6667, 0.1667, 0.1739], ["Si", 0.8333, 0.5, 0.1739], ["Si", 0.0, 0.8333, 0.1739], ["Si", 0.0, 0.3333, 0.1739], ["C", 1.0, 0.5, 0.1882], ["C", 0.1667, 0.8333, 0.1882], ["C", 0.0, 0.0, 0.1882], ["C", 0.1667, 0.3333, 0.1882], ["C", 0.3333, 0.6667, 0.1882], ["C", 0.3333, 0.1667, 0.1882], ["C", 0.5, 0.5, 0.1882], ["C", 0.6667, 0.8333, 0.1882], ["C", 0.5, 1.0, 0.1882], ["C", 0.6667, 0.3333, 0.1882], ["C", 0.8333, 0.6667, 0.1882], ["C", 0.8333, 0.1667, 0.1882], ["Si", 1.0, 0.5, 0.2318], ["Si", 0.1667, 0.8333, 0.2318], ["Si", 0.0, 0.0, 0.2318], ["Si", 0.1667, 0.3333, 0.2318], ["Si", 0.3333, 0.6667, 0.2318], ["Si", 0.3333, 0.1667, 0.2318], ["Si", 0.5, 0.5, 0.2318], ["Si", 0.6667, 0.8333, 0.2318], ["Si", 0.5, 1.0, 0.2318], ["Si", 0.6667, 0.3333, 0.2318], ["Si", 0.8333, 0.6667, 0.2318], ["Si", 0.8333, 0.1667, 0.2318], ["C", 0.1667, 0.6667, 0.2463], ["C", 0.3333, 0.0, 0.2463], ["C", 0.1667, 0.1667, 0.2463], ["C", 0.3333, 0.5, 0.2463], ["C", 0.5, 0.8333, 0.2463], ["C", 0.5, 0.3333, 0.2463], ["C", 0.6667, 0.6667, 0.2463], ["C", 0.8333, 0.0, 0.2463], ["C", 0.6667, 0.1667, 0.2463], ["C", 0.8333, 0.5, 0.2463], ["C", 0.0, 0.8333, 0.2463], ["C", 0.0, 0.3333, 0.2463], ["H", 0.1667, 0.6667, 0.271], ["H", 0.3333, 0.0, 0.271], ["H", 0.1667, 0.1667, 0.271], ["H", 0.3333, 0.5, 0.271], ["H", 0.5, 0.8333, 0.271], ["H", 0.5, 0.3333, 0.271], ["H", 0.6667, 0.6667, 0.271], ["H", 0.8333, 0.0, 0.271], ["H", 0.6667, 0.1667, 0.271], ["H", 0.8333, 0.5, 0.271], ["H", 0.0, 0.8333, 0.271], ["H", 0.0, 0.3333, 0.271], ["O", 0.6628, 0.3331, 0.9604], ["O", 0.9339, 0.8177, 0.8998], ["O", 0.7956, 0.496, 0.906], ["La", 0.9425, 0.752, 0.7587], ["Ti", 0.631, 0.0036, 0.6964], ["Ti", 0.8384, 0.8432, 0.6941], ["N", 0.7312, 0.7221, 0.7269], ["N", 0.2509, 0.3804, 0.8524], ["Ti", 0.4025, 0.3951, 0.8772], ["La", 0.0135, 0.6537, 0.8788], ["Ti", 0.6037, 0.0676, 0.812], ["O", 0.5449, 0.2052, 0.7845], ["O", 0.6637, 0.752, 0.8558], ["O", 0.3308, 0.307, 0.7922], ["N", 0.4767, 0.5053, 0.6695], ["O", 0.4892, 0.6032, 0.8087], ["O", 0.2505, 0.7179, 0.9055], ["O", 0.3068, 0.6497, 0.6691], ["N", 0.9518, 0.1506, 0.7763], ["Ti", 0.1929, 0.0596, 0.7035], ["Ti", 0.8893, 0.9984, 0.8048], ["N", 0.2992, 0.294, 0.9153], ["N", 0.9871, 0.4954, 0.6694], ["La", 0.5558, 0.7429, 0.7601], ["La", 0.2125, 0.4823, 0.9246], ["Ti", 0.999, 0.1761, 0.6957], ["O", 0.8344, 0.1827, 0.6692], ["O", 0.3394, 0.6803, 0.9622], ["O", 0.7612, 0.0683, 0.829], ["O", 0.8134, 0.1639, 0.96], ["N", 0.9916, 0.0203, 0.8444], ["O", 0.1519, 0.821, 0.8369], ["Ti", 0.8645, 0.4664, 0.8041], ["Ti", 0.454, 0.3096, 0.938], ["Ti", 0.3455, 0.8338, 0.9394], ["O", 0.1595, 0.34, 0.6692], ["O", 0.4903, 0.8812, 0.7226], ["N", 0.0731, 0.0097, 0.7877], ["Ti", 0.6241, 0.5533, 0.7027], ["La", 0.7072, 0.6931, 0.929], ["O", 0.5018, 0.995, 0.9626], ["O", 0.6667, 0.8439, 0.9609], ["O", 0.1988, 0.8399, 0.9613], ["O", 0.1637, 0.8143, 0.6689], ["N", 0.1561, 0.1947, 0.724], ["Ti", 0.8102, 0.1567, 0.7523], ["O", 0.8162, 0.0299, 0.7183], ["O", 0.2504, 0.6165, 0.831], ["O", 0.0038, 0.4386, 0.902], ["Ti", 0.1423, 0.9877, 0.826], ["O", 0.1566, 0.3115, 0.9651], ["O", 0.5066, 0.9214, 0.9102], ["O", 0.1699, 0.7842, 0.7285], ["O", 0.5758, 0.1837, 0.8418], ["Ti", 0.1235, 0.6485, 0.6932], ["O", 0.3086, 0.1483, 0.6691], ["Ti", 0.3339, 0.8878, 0.7469], ["O", 0.7694, 0.9598, 0.8978], ["O", 0.3103, 0.1398, 0.8402], ["N", 0.7958, 0.6742, 0.6721], ["Ti", 0.8561, 0.8718, 0.87], ["Ti", 0.835, 0.3783, 0.9297], ["O", 0.5005, 0.484, 0.9609], ["O", 0.8613, 0.7102, 0.8442], ["Ti", 0.125, 0.1592, 0.9381], ["O", 0.6766, 0.8642, 0.67], ["O", 0.4468, 0.5381, 0.7253], ["O", 0.1658, 0.4135, 0.7781], ["Ti", 0.6773, 0.3324, 0.8699], ["Ti", 0.0657, 0.4756, 0.7521], ["O", 0.1966, 0.5509, 0.7205], ["O", 0.3228, 0.1581, 0.9634], ["O", 0.018, 0.8982, 0.716], ["O", 0.7531, 0.5448, 0.7931], ["Ti", 0.6836, 0.6286, 0.8255], ["O", 0.9434, 0.5418, 0.7243], ["N", 0.7342, 0.2135, 0.902], ["O", 0.7677, 0.8076, 0.7934], ["O", 0.8497, 0.3321, 0.7759], ["O", 0.007, 0.9989, 0.9626], ["O", 0.5129, 0.0084, 0.6671], ["O", 0.3311, 0.7338, 0.7709], ["Ti", 0.2469, 0.7607, 0.8068], ["O", 0.4569, 0.5702, 0.8965], ["O", 0.0469, 0.6052, 0.7865], ["N", 0.0054, 0.0375, 0.6707], ["O", 0.839, 0.663, 0.9631], ["La", 0.4624, 0.7705, 0.8673], ["O", 0.2673, 0.9234, 0.7834], ["Ti", 0.8281, 0.3764, 0.6983], ["Ti", 0.5488, 0.227, 0.7407], ["Ti", 0.4585, 0.2687, 0.8165], ["O", 0.6874, 0.352, 0.6688], ["O", 0.5304, 0.3182, 0.8996], ["Ti", 0.6937, 0.0436, 0.9252], ["O", 0.6316, 0.4098, 0.7261], ["O", 0.0235, 0.1941, 0.9122], ["O", 0.3624, 0.081, 0.7287], ["O", 0.6456, 0.0149, 0.7733], ["O", 0.4516, 0.8963, 0.8229], ["O", 0.9591, 0.3127, 0.7238], ["N", 0.6744, 0.1823, 0.7205], ["La", 0.9405, 0.2367, 0.8663], ["Ti", 0.1463, 0.2033, 0.7685], ["N", 0.8551, 0.4212, 0.8457], ["Ti", 0.3269, 0.5009, 0.6923], ["Ti", 0.2958, 0.4708, 0.8146], ["N", 0.5626, 0.4289, 0.8439], ["O", 0.991, 0.4792, 0.9612]]}, "structure_after_r2scan": {"lattice_angstrom": [[9.228, 5.328, 0.0], [-9.228, 5.328, 0.0], [0.0, 0.0, 43.447]], "sites_fractional": [["Si", 0.9973, 0.5005, 0.6301], ["Si", 0.1658, 0.8312, 0.6314], ["Si", 0.0024, 0.0079, 0.6312], ["Si", 0.1654, 0.3357, 0.6303], ["Si", 0.3295, 0.6658, 0.6307], ["Si", 0.3309, 0.1658, 0.6313], ["Si", 0.4971, 0.5023, 0.6303], ["Si", 0.6672, 0.8389, 0.6319], ["Si", 0.5009, 0.0033, 0.6303], ["Si", 0.6697, 0.338, 0.6314], ["Si", 0.8274, 0.6687, 0.6323], ["Si", 0.833, 0.1708, 0.6309], ["C", 0.1652, 0.6666, 0.6159], ["C", 0.3322, 0.9999, 0.6169], ["C", 0.1681, 0.1708, 0.6161], ["C", 0.3306, 0.5011, 0.6158], ["C", 0.4983, 0.8337, 0.6173], ["C", 0.4997, 0.334, 0.6177], ["C", 0.6638, 0.6705, 0.6165], ["C", 0.8333, 0.0036, 0.6167], ["C", 0.6671, 0.1703, 0.6163], ["C", 0.8326, 0.5046, 0.6164], ["C", 0.9994, 0.8362, 0.6182], ["C", 0.999, 0.3344, 0.6161], ["Si", 0.1663, 0.6665, 0.5727], ["Si", 0.333, 0.9997, 0.5732], ["Si", 0.1668, 0.1673, 0.5728], ["Si", 0.3326, 0.5001, 0.5726], ["Si", 0.4997, 0.8328, 0.5732], ["Si", 0.5, 0.3332, 0.5734], ["Si", 0.6662, 0.6676, 0.5731], ["Si", 0.8333, 0.0005, 0.5731], ["Si", 0.667, 0.1675, 0.5729], ["Si", 0.8331, 0.5011, 0.573], ["Si", 0.9997, 0.8336, 0.5737], ["Si", 0.9997, 0.3332, 0.5727], ["C", 0.1667, 0.5, 0.5584], ["C", 0.3333, 0.8333, 0.5584], ["C", 0.1667, 1.0, 0.5584], ["C", 0.3333, 0.3333, 0.5584], ["C", 0.5, 0.6667, 0.5584], ["C", 0.5, 0.1667, 0.5584], ["C", 0.6667, 0.5, 0.5584], ["C", 0.8333, 0.8333, 0.5584], ["C", 0.6667, 1.0, 0.5584], ["C", 0.8333, 0.3333, 0.5584], ["C", 0.0, 0.6667, 0.5584], ["C", 0.0, 0.1667, 0.5584], ["Si", 0.1667, 0.5, 0.5148], ["Si", 0.3333, 0.8333, 0.5148], ["Si", 0.1667, 1.0, 0.5148], ["Si", 0.3333, 0.3333, 0.5148], ["Si", 0.5, 0.6667, 0.5148], ["Si", 0.5, 0.1667, 0.5148], ["Si", 0.6667, 0.5, 0.5148], ["Si", 0.8333, 0.8333, 0.5148], ["Si", 0.6667, 1.0, 0.5148], ["Si", 0.8333, 0.3333, 0.5148], ["Si", 0.0, 0.6667, 0.5148], ["Si", 0.0, 0.1667, 0.5148], ["C", 0.1667, 0.6667, 0.5003], ["C", 0.3333, 0.0, 0.5003], ["C", 0.1667, 0.1667, 0.5003], ["C", 0.3333, 0.5, 0.5003], ["C", 0.5, 0.8333, 0.5003], ["C", 0.5, 0.3333, 0.5003], ["C", 0.6667, 0.6667, 0.5003], ["C", 0.8333, 0.0, 0.5003], ["C", 0.6667, 0.1667, 0.5003], ["C", 0.8333, 0.5, 0.5003], ["C", 0.0, 0.8333, 0.5003], ["C", 0.0, 0.3333, 0.5003], ["Si", 0.1667, 0.6667, 0.4569], ["Si", 0.3333, 0.0, 0.4569], ["Si", 0.1667, 0.1667, 0.4569], ["Si", 0.3333, 0.5, 0.4569], ["Si", 0.5, 0.8333, 0.4569], ["Si", 0.5, 0.3333, 0.4569], ["Si", 0.6667, 0.6667, 0.4569], ["Si", 0.8333, 0.0, 0.4569], ["Si", 0.6667, 0.1667, 0.4569], ["Si", 0.8333, 0.5, 0.4569], ["Si", 0.0, 0.8333, 0.4569], ["Si", 0.0, 0.3333, 0.4569], ["C", 1.0, 0.5, 0.4425], ["C", 0.1667, 0.8333, 0.4425], ["C", 0.0, 0.0, 0.4425], ["C", 0.1667, 0.3333, 0.4425], ["C", 0.3333, 0.6667, 0.4425], ["C", 0.3333, 0.1667, 0.4425], ["C", 0.5, 0.5, 0.4425], ["C", 0.6667, 0.8333, 0.4425], ["C", 0.5, 1.0, 0.4425], ["C", 0.6667, 0.3333, 0.4425], ["C", 0.8333, 0.6667, 0.4425], ["C", 0.8333, 0.1667, 0.4425], ["Si", 1.0, 0.5, 0.3989], ["Si", 0.1667, 0.8333, 0.3989], ["Si", 0.0, 0.0, 0.3989], ["Si", 0.1667, 0.3333, 0.3989], ["Si", 0.3333, 0.6667, 0.3989], ["Si", 0.3333, 0.1667, 0.3989], ["Si", 0.5, 0.5, 0.3989], ["Si", 0.6667, 0.8333, 0.3989], ["Si", 0.5, 1.0, 0.3989], ["Si", 0.6667, 0.3333, 0.3989], ["Si", 0.8333, 0.6667, 0.3989], ["Si", 0.8333, 0.1667, 0.3989], ["C", 0.1667, 0.6667, 0.3844], ["C", 0.3333, 0.0, 0.3844], ["C", 0.1667, 0.1667, 0.3844], ["C", 0.3333, 0.5, 0.3844], ["C", 0.5, 0.8333, 0.3844], ["C", 0.5, 0.3333, 0.3844], ["C", 0.6667, 0.6667, 0.3844], ["C", 0.8333, 0.0, 0.3844], ["C", 0.6667, 0.1667, 0.3844], ["C", 0.8333, 0.5, 0.3844], ["C", 0.0, 0.8333, 0.3844], ["C", 0.0, 0.3333, 0.3844], ["H", 0.1667, 0.6667, 0.3598], ["H", 0.3333, 0.0, 0.3598], ["H", 0.1667, 0.1667, 0.3598], ["H", 0.3333, 0.5, 0.3598], ["H", 0.5, 0.8333, 0.3598], ["H", 0.5, 0.3333, 0.3598], ["H", 0.6667, 0.6667, 0.3598], ["H", 0.8333, 0.0, 0.3598], ["H", 0.6667, 0.1667, 0.3598], ["H", 0.8333, 0.5, 0.3598], ["H", 0.0, 0.8333, 0.3598], ["H", 0.0, 0.3333, 0.3598], ["Si", 0.9996, 0.4971, 0.9997], ["Si", 0.1699, 0.8336, 0.9995], ["Si", 0.0016, 0.996, 0.0004], ["Si", 0.1621, 0.3249, 0.0008], ["Si", 0.3365, 0.6706, 0.0019], ["Si", 0.3341, 0.1639, 0.001], ["Si", 0.5027, 0.4986, 0.9988], ["Si", 0.6685, 0.8363, 0.9986], ["Si", 0.5031, 0.0, 0.0008], ["Si", 0.6656, 0.332, 0.9988], ["Si", 0.8359, 0.6648, 0.9997], ["Si", 0.8325, 0.1667, 0.9984], ["C", 0.1664, 0.6654, 0.0142], ["C", 0.3355, 0.9991, 0.0146], ["C", 0.1677, 0.1635, 0.0153], ["C", 0.3331, 0.4981, 0.0125], ["C", 0.5032, 0.8343, 0.0153], ["C", 0.5002, 0.3328, 0.0142], ["C", 0.6671, 0.6671, 0.0131], ["C", 0.8353, 0.0011, 0.0134], ["C", 0.668, 0.1673, 0.014], ["C", 0.833, 0.4971, 0.014], ["C", 0.0024, 0.831, 0.0144], ["C", 0.9991, 0.3305, 0.0142], ["Si", 0.166, 0.6665, 0.0579], ["Si", 0.3335, 0.9997, 0.058], ["Si", 0.1666, 0.1659, 0.0583], ["Si", 0.3334, 0.4995, 0.0575], ["Si", 0.5011, 0.8338, 0.0583], ["Si", 0.5003, 0.3335, 0.0578], ["Si", 0.6664, 0.6667, 0.0572], ["Si", 0.8335, 0.0003, 0.0573], ["Si", 0.6671, 0.167, 0.0576], ["Si", 0.833, 0.4991, 0.0575], ["Si", 0.0007, 0.8328, 0.0578], ["Si", 0.9991, 0.3322, 0.0578], ["C", 0.1667, 0.5, 0.0723], ["C", 0.3333, 0.8333, 0.0723], ["C", 0.1667, 1.0, 0.0723], ["C", 0.3333, 0.3333, 0.0723], ["C", 0.5, 0.6667, 0.0723], ["C", 0.5, 0.1667, 0.0723], ["C", 0.6667, 0.5, 0.0723], ["C", 0.8333, 0.8333, 0.0723], ["C", 0.6667, 1.0, 0.0723], ["C", 0.8333, 0.3333, 0.0723], ["C", 0.0, 0.6667, 0.0723], ["C", 0.0, 0.1667, 0.0723], ["Si", 0.1667, 0.5, 0.1159], ["Si", 0.3333, 0.8333, 0.1159], ["Si", 0.1667, 1.0, 0.1159], ["Si", 0.3333, 0.3333, 0.1159], ["Si", 0.5, 0.6667, 0.1159], ["Si", 0.5, 0.1667, 0.1159], ["Si", 0.6667, 0.5, 0.1159], ["Si", 0.8333, 0.8333, 0.1159], ["Si", 0.6667, 1.0, 0.1159], ["Si", 0.8333, 0.3333, 0.1159], ["Si", 0.0, 0.6667, 0.1159], ["Si", 0.0, 0.1667, 0.1159], ["C", 0.1667, 0.6667, 0.1304], ["C", 0.3333, 0.0, 0.1304], ["C", 0.1667, 0.1667, 0.1304], ["C", 0.3333, 0.5, 0.1304], ["C", 0.5, 0.8333, 0.1304], ["C", 0.5, 0.3333, 0.1304], ["C", 0.6667, 0.6667, 0.1304], ["C", 0.8333, 0.0, 0.1304], ["C", 0.6667, 0.1667, 0.1304], ["C", 0.8333, 0.5, 0.1304], ["C", 0.0, 0.8333, 0.1304], ["C", 0.0, 0.3333, 0.1304], ["Si", 0.1667, 0.6667, 0.1739], ["Si", 0.3333, 0.0, 0.1739], ["Si", 0.1667, 0.1667, 0.1739], ["Si", 0.3333, 0.5, 0.1739], ["Si", 0.5, 0.8333, 0.1739], ["Si", 0.5, 0.3333, 0.1739], ["Si", 0.6667, 0.6667, 0.1739], ["Si", 0.8333, 0.0, 0.1739], ["Si", 0.6667, 0.1667, 0.1739], ["Si", 0.8333, 0.5, 0.1739], ["Si", 0.0, 0.8333, 0.1739], ["Si", 0.0, 0.3333, 0.1739], ["C", 1.0, 0.5, 0.1882], ["C", 0.1667, 0.8333, 0.1882], ["C", 0.0, 0.0, 0.1882], ["C", 0.1667, 0.3333, 0.1882], ["C", 0.3333, 0.6667, 0.1882], ["C", 0.3333, 0.1667, 0.1882], ["C", 0.5, 0.5, 0.1882], ["C", 0.6667, 0.8333, 0.1882], ["C", 0.5, 1.0, 0.1882], ["C", 0.6667, 0.3333, 0.1882], ["C", 0.8333, 0.6667, 0.1882], ["C", 0.8333, 0.1667, 0.1882], ["Si", 1.0, 0.5, 0.2318], ["Si", 0.1667, 0.8333, 0.2318], ["Si", 0.0, 0.0, 0.2318], ["Si", 0.1667, 0.3333, 0.2318], ["Si", 0.3333, 0.6667, 0.2318], ["Si", 0.3333, 0.1667, 0.2318], ["Si", 0.5, 0.5, 0.2318], ["Si", 0.6667, 0.8333, 0.2318], ["Si", 0.5, 1.0, 0.2318], ["Si", 0.6667, 0.3333, 0.2318], ["Si", 0.8333, 0.6667, 0.2318], ["Si", 0.8333, 0.1667, 0.2318], ["C", 0.1667, 0.6667, 0.2463], ["C", 0.3333, 0.0, 0.2463], ["C", 0.1667, 0.1667, 0.2463], ["C", 0.3333, 0.5, 0.2463], ["C", 0.5, 0.8333, 0.2463], ["C", 0.5, 0.3333, 0.2463], ["C", 0.6667, 0.6667, 0.2463], ["C", 0.8333, 0.0, 0.2463], ["C", 0.6667, 0.1667, 0.2463], ["C", 0.8333, 0.5, 0.2463], ["C", 0.0, 0.8333, 0.2463], ["C", 0.0, 0.3333, 0.2463], ["H", 0.1667, 0.6667, 0.271], ["H", 0.3333, 0.0, 0.271], ["H", 0.1667, 0.1667, 0.271], ["H", 0.3333, 0.5, 0.271], ["H", 0.5, 0.8333, 0.271], ["H", 0.5, 0.3333, 0.271], ["H", 0.6667, 0.6667, 0.271], ["H", 0.8333, 0.0, 0.271], ["H", 0.6667, 0.1667, 0.271], ["H", 0.8333, 0.5, 0.271], ["H", 0.0, 0.8333, 0.271], ["H", 0.0, 0.3333, 0.271], ["O", 0.6495, 0.3261, 0.961], ["O", 0.9597, 0.7766, 0.893], ["O", 0.8398, 0.4682, 0.9049], ["La", 0.9514, 0.74, 0.7562], ["Ti", 0.642, 0.0079, 0.6963], ["Ti", 0.8461, 0.8417, 0.6937], ["N", 0.7375, 0.7201, 0.7258], ["N", 0.2527, 0.3685, 0.851], ["Ti", 0.4107, 0.3915, 0.8759], ["La", 0.0556, 0.6152, 0.876], ["Ti", 0.6187, 0.0678, 0.8138], ["O", 0.5402, 0.1811, 0.7797], ["O", 0.7195, 0.7418, 0.8558], ["O", 0.344, 0.3124, 0.7901], ["N", 0.4814, 0.5051, 0.6695], ["O", 0.5052, 0.621, 0.8091], ["O", 0.2581, 0.7013, 0.9082], ["O", 0.3094, 0.6474, 0.6692], ["N", 0.9701, 0.1622, 0.7795], ["Ti", 0.1959, 0.0583, 0.7021], ["Ti", 0.9192, 0.9857, 0.7996], ["N", 0.3178, 0.296, 0.9146], ["N", 0.9928, 0.4952, 0.6698], ["La", 0.5703, 0.7476, 0.7586], ["La", 0.2756, 0.5, 0.928], ["Ti", 0.0041, 0.1773, 0.6956], ["O", 0.8368, 0.1804, 0.6695], ["O", 0.3476, 0.6919, 0.9638], ["O", 0.7403, 0.0356, 0.8364], ["O", 0.8217, 0.172, 0.9599], ["N", 0.0153, 0.9962, 0.8376], ["O", 0.1583, 0.8236, 0.8378], ["Ti", 0.8714, 0.4622, 0.8084], ["Ti", 0.4829, 0.3181, 0.9377], ["Ti", 0.34, 0.8345, 0.9396], ["O", 0.162, 0.3398, 0.669], ["O", 0.5015, 0.8888, 0.7239], ["N", 0.0893, 0.0117, 0.7802], ["Ti", 0.6315, 0.5511, 0.7014], ["La", 0.7499, 0.7246, 0.925], ["O", 0.5048, 0.9911, 0.9628], ["O", 0.6704, 0.8504, 0.9608], ["O", 0.1965, 0.8415, 0.9616], ["O", 0.1677, 0.8122, 0.669], ["N", 0.1635, 0.1981, 0.7225], ["Ti", 0.8268, 0.1616, 0.7541], ["O", 0.8263, 0.0314, 0.7194], ["O", 0.263, 0.6204, 0.8337], ["O", 0.0406, 0.3922, 0.9063], ["Ti", 0.1845, 0.992, 0.8183], ["O", 0.1494, 0.3012, 0.9628], ["O", 0.4956, 0.9288, 0.9089], ["O", 0.1845, 0.7817, 0.729], ["O", 0.6185, 0.22, 0.8361], ["Ti", 0.1355, 0.6475, 0.6928], ["O", 0.3136, 0.1495, 0.6687], ["Ti", 0.3441, 0.893, 0.7476], ["O", 0.7325, 0.926, 0.9029], ["O", 0.343, 0.1407, 0.8351], ["N", 0.8003, 0.6724, 0.6716], ["Ti", 0.9127, 0.8076, 0.856], ["Ti", 0.8836, 0.354, 0.9304], ["O", 0.5018, 0.4877, 0.9598], ["O", 0.8814, 0.6486, 0.8326], ["Ti", 0.1451, 0.1486, 0.9377], ["O", 0.6825, 0.8642, 0.6702], ["O", 0.4537, 0.536, 0.7253], ["O", 0.1814, 0.4257, 0.7791], ["Ti", 0.7156, 0.3152, 0.8764], ["Ti", 0.0719, 0.4758, 0.7538], ["O", 0.2043, 0.5499, 0.7214], ["O", 0.3325, 0.1633, 0.9625], ["O", 0.0252, 0.8918, 0.715], ["O", 0.7102, 0.4837, 0.7933], ["Ti", 0.6735, 0.6007, 0.8207], ["O", 0.9519, 0.542, 0.7246], ["N", 0.7474, 0.194, 0.9019], ["O", 0.7874, 0.7916, 0.7901], ["O", 0.8649, 0.338, 0.7768], ["O", 0.0145, 0.9961, 0.9631], ["O", 0.5192, 0.0089, 0.6677], ["O", 0.3501, 0.7475, 0.7731], ["Ti", 0.262, 0.7606, 0.809], ["O", 0.4782, 0.5762, 0.8926], ["O", 0.0537, 0.6021, 0.7879], ["N", 0.0092, 0.0351, 0.671], ["O", 0.8391, 0.6648, 0.9629], ["La", 0.5316, 0.8038, 0.8657], ["O", 0.2623, 0.9185, 0.7847], ["Ti", 0.8342, 0.3789, 0.6985], ["Ti", 0.5532, 0.224, 0.7382], ["Ti", 0.4928, 0.2819, 0.8126], ["O", 0.6913, 0.3521, 0.669], ["O", 0.5591, 0.3309, 0.8984], ["Ti", 0.6732, 0.016, 0.9292], ["O", 0.6461, 0.4113, 0.7248], ["O", 0.032, 0.1059, 0.9064], ["O", 0.3636, 0.0763, 0.7274], ["O", 0.6714, 0.0143, 0.7762], ["O", 0.4537, 0.9055, 0.8257], ["O", 0.9679, 0.3133, 0.7246], ["N", 0.6869, 0.1834, 0.7209], ["La", 0.9665, 0.1977, 0.8663], ["Ti", 0.1619, 0.2101, 0.767], ["N", 0.8904, 0.3971, 0.8467], ["Ti", 0.3318, 0.4971, 0.693], ["Ti", 0.3095, 0.4697, 0.815], ["N", 0.5522, 0.4327, 0.8418], ["O", 0.9978, 0.4831, 0.9623]]}, "definitions": "The barrier for holes is the channel's valence edge less the insulator's, and that for electrons is the insulator's conduction edge less the channel's. By our own rule, the glass's valence edge passes over one filled level for every 20 anions, which in oxides usually puts it 0.2 to 0.7 eV under the highest, and with nitrogen can put it further. Its conduction edge passes over up to as many empty levels that are spread over fewer than ten atoms.", "run_times": ["r²SCAN and HSE06 on the channel's crystal (8 atoms): 8 s on 16 vCPUs (Intel Xeon).", "melt, quench and vibrations of the glass with PET-MAD, 6 runs (109 atoms): 1,960 to 2,066 s each on 4 vCPUs (AMD EPYC).", "r²SCAN relaxation of the glass in the DFT code, 6 runs (109 atoms): 260 to 819 s each on 16 vCPUs (AMD EPYC, Intel Xeon).", "levels of the glass in the DFT code, once with HSE06 and twice with dielectric-dependent PBE0, 6 runs (109 atoms): 395 to 1,138 s each on 16 vCPUs (AMD EPYC, Intel Xeon).", "melt and quench of the insulator on the channel with PET-MAD, 10 runs (277 atoms): 1,145 to 2,406 s each on 16 vCPUs (AMD EPYC).", "r²SCAN relaxation of the stack in the DFT code, 10 runs (373 atoms): 278 to 535 s each on 16 vCPUs (AMD EPYC, Intel Xeon)."]}